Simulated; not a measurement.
{"formula": "BaAu6Sn8", "space_group": "R-3", "property": "Mössbauer parameters", "of": {"nucleus": "119Sn"}, "method": {"name": "r²SCAN", "program": "dft", "known_error": "In our tests its isomer shifts missed 27 measured ones by 0.12 mm/s on average, and its splittings were typically a quarter off, and too large for tin(II)."}, "notes": ["The parameters are for atoms at rest. Velocities are for the γ ray of 23.87 keV. The splitting has the sign of eQVzz, for the excited level's tabulated quadrupole moment Q of −132 mb (Stone, IAEA, INDC(NDS)-0833, 2021). A site's number counts its element's sites in the structure's order.", "The isomer shift is against CaSnO₃ or SnO₂, from the density at the nucleus by a straight line that is fitted to the measured shifts of 27 sites. How well it ranks similar crystals hasn't been tested.", "Spin–orbit coupling is left out, which can move the gradients at and beside Au and Sn. In our tests it moved some heavy elements' by next to nothing, and Bi's in Bi₂Se₃ by over half."], "structure": {"cell": {"a": 7.983, "c": 21.852}, "sites": [["Ba", "3a", 0, 0, 0], ["Au", "18f", 0.001, 0.3044, 0.2452], ["Sn", "6c", 0, 0, 0.3212], ["Sn", "18f", -0.0019, 0.3575, 0.7818]], "relaxed_in": "r²SCAN", "starting_structure": "a calculated one from the Alexandria database"}, "values": {"sites": {"Sn1": {"isomer_shift_mm_per_s": 2.89, "quadrupole_splitting_mm_per_s": -0.46, "Vzz_1e21_V_per_m2": 5.61, "asymmetry": 0, "Vzz_axis": "along c"}, "Sn2": {"isomer_shift_mm_per_s": 2.37, "quadrupole_splitting_mm_per_s": 0.78, "Vzz_1e21_V_per_m2": -8.63, "asymmetry": 0.77, "Vzz_axis": "at 26° to its shortest bond (to Au)"}}, "mean_isomer_shift_mm_per_s": 2.5}, "ground_state": {"method": "r²SCAN", "program": "dft", "energy_above_hull_meV_per_atom": 132, "magnetic_order": "none"}, "notes_on_the_results": {"notes": ["By Löwdin's projections, Sn1's valence shell holds 1.80 s and 2.43 p electrons, of which the p orbital along the axis of Vzz holds 0.76 electrons, and the two across it 0.84 each on average; Sn2's valence shell holds 1.65 s and 2.57 p electrons, of which the p orbital along the axis of Vzz holds 0.92 electrons, and the two across it 0.83 each on average. These counts move charge from anions to cations, so they compare only between sites with like neighbours, and to about 0.03 electron. In our tests an imbalance of under 0.2 electron followed the gradient poorly. In a few test crystals an s electron was worth about +3.6 mm/s of shift, and a p electron −0.4."]}, "run_times": {"this_property": ["r²SCAN single point with electric field gradients, 2 runs (15 atoms): 24 s (245 k-points) and 26 s (448 k-points) on 16 vCPUs (Intel Xeon).", "r²SCAN single point (15 atoms, 245 k-points): 23 s on 16 vCPUs (Intel Xeon).", "Together these used 19 vCPU-minutes."]}}